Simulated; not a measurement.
{"formula": "AgAuCl4", "space_group": "C2/c", "property": "point defect", "of": {"defect": "Au on Ag's site"}, "method": {"name": "r²SCAN+rVV10 supercell at one k-point, searched from several starting structures in PBEsol, corrected for its size, and set against HSE06's band edges", "program": "VASP 6.6.1, with our DFT code for the band edges and the permittivity, and pydefect 0.10.1 for the correction"}, "notes": ["Charges from +4 to −2 were calculated, in a supercell of 60 atoms whose images lie 11.8 Å apart. There, at one mean-value k-point, away from Γ, VASP relaxed 27 defect structures with PBEsol, and then, with r²SCAN+rVV10, the best at each charge that the defect held. A relaxation stops, often at its first step in the second functional, once it is predicted to gain under 4 meV more in the first or 8 meV in the second, and that gain is counted. One that runs out of steps may have up to 50 meV left. The size correction (after Kumagai and Oba) uses a static permittivity of 5.8 to 8.4 by axis.", "Where Au has a partly filled d or f shell, its levels are less sure, since r²SCAN misplaces such a shell.", "The remaining notes are on the crystal's structure and ground state.", "r²SCAN+rVV10 puts Cu's and Ag's filled d levels too high, so such a compound's gap is typically 1 to 2 eV too narrow, and can close."], "caution": "Some of these results are doubtful; see the notes after them.", "values": {"host_band_gap_eV": 1.77, "stable_charges": [1, 0], "transition_levels": [{"charges": "+1/0", "above_valence_band_eV": 0.49, "below_conduction_band_eV": 1.28}], "formation_energy_with_fermi_level_at_valence_band_top_eV": {"+1": 0.13, "0": 0.63, "-1": 2.74}, "formation_energy_with_fermi_level_in_mid_gap_eV": 0.63, "growth_for_these_energies": {"chemical_potentials_from_elements_at_0_K_eV": {"Au": 0.0, "Ag": -0.65}, "in_equilibrium_with": ["elemental Au", "solid AgCl from the Materials Project"]}, "unpaired_electrons": {"+1": 1, "0": 0}, "capture_of_a_carrier": {"charge_before": 1, "captures": "electron", "zero_phonon_line_eV": 1.28, "relaxation_energy_eV": 0.52, "mean_phonon_energy_meV": 14, "huang_rhys_factor": null, "classical_barrier_to_nonradiative_capture_eV": 0.28, "emission_peak_if_radiative_eV": 0.76, "emission_width_at_300_K_eV": 0.39}}, "structure": {"cell": {"a": 12.405, "b": 4.024, "c": 13.041, "beta": 117.84}, "sites": [["Ag", "4e", 0, 0.4836, 0.25], ["Au", "4a", 0, 0, 0], ["Cl", "8f", 0.1206, 0.016, 0.4087], ["Cl", "8f", 0.1404, 0.3197, 0.6502]], "relaxed_in": "r²SCAN+rVV10", "starting_structure": "a measured one from the Crystallography Open Database"}, "ground_state": {"method": "r²SCAN+rVV10", "program": "our DFT code", "energy_above_hull_meV_per_atom": 0, "magnetic_order": "none"}, "notes_on_the_results": {"notes": ["Aligned by the mean electrostatic potential, HSE06's valence-band top lies 0.74 eV below r²SCAN+rVV10's, and its conduction-band bottom 0.36 eV above r²SCAN+rVV10's, whose gap is 0.67 eV with the supercell's settings. These values leave out spin–orbit coupling, which widens the ground state's gap by 0.03 eV. Unless it is said below, a deep level stays put while those edges move, so its depth changes by that edge's shift.", "No negative state was found to be stable in the gap (though the crossing (0/−1) lies only 0.34 eV inside the conduction band).", "At a charge of +1, with one unpaired electron and 46% of the atoms' spin on one Au, it has 6 Cl at 2.42 to 3.06 Å, where Ag had 6 Cl at 2.68 to 2.87 Å, and lies 0.3 Å off the site. At a charge of 0, it has 3 Cl at 2.34 to 2.91 Å, where Ag had 6 Cl at 2.68 to 2.87 Å (of which 3 Cl are now 3.20 to 3.44 Å away), and lies 1.0 Å off the site.", "By these energies the crystal can't form from Cl₂ at 1000 K and 1 bar (−1.20 eV for Cl), so the growth that needs the least of that gas is taken, whether or not it is the best.", "At a charge of +1 the defect can capture an electron from the conduction-band bottom, which frees 1.28 eV. The atoms then move, by 15.8 amu^½ Å in mass-weighted distance, and give 0.52 eV to phonons, so the emission peaks at 0.76 eV. Of that relaxation, 0.10 eV is the correction for the cell's size, mostly for the ions' polarisation beyond it. The motion and its forces are only those within the cell. By the forces that set off that motion, the phonons' mean energy is 14 meV, and so the Huang–Rhys factor is 38. That makes the band 0.20 eV wide at half its height in the cold, and 0.39 eV at 300 K. The two states' parabolas cross 0.28 eV up, which is the classical barrier to capture without light. Any error in HSE06's gap passes into these energies. Stiff modes rule the phonons' mean energy, and far softer ones the atoms' motion, so that Huang–Rhys factor can't be trusted. This isn't the light of a transition within Au's own d or f shells, which wasn't calculated. In our tests in GaN, this method's emission peaks were 0.15 to 0.9 eV too low.", "With the Fermi level at the valence-band top, the formation energy is 1.56 eV at a charge of +2. By these runs that charge is never stable, and in a larger cell the defect may not keep it.", "At a charge of −1, where it isn't stable, the last carriers may be the band's own, which only so small a cell holds near the defect. The level (+1/0) lies inside r²SCAN's own valence band, and would leave the gap if it moved with that edge to HSE06's. Only the nearest neighbours are listed, so longer bonds may be left out."], "on_the_method": {"known_error": "This sort of defect wasn't checked systematically, but donors' levels deeper than 0.1 eV were 0.4 eV from measured ones on average, and anion vacancies' 0.6 eV; formation energies were 0.5 eV off for Schottky and Frenkel pairs, nearly all in halides, and a like calculation of neutral oxygen vacancies was 0.8 eV off."}}, "run_times": {"this_property": ["Our DFT code, r²SCAN single point, 2 runs (12 atoms): 18 s (36 k-points) and 40 s (162 k-points) on 4 vCPUs (AMD EPYC).", "Our DFT code, r²SCAN single point with band energies (12 atoms, 108 k-points, bands at 146 k-points): 13 s on 16 vCPUs (AMD EPYC).", "Our DFT code, r²SCAN single point with band energies (12 atoms, 108 k-points, bands at 5 k-points): 27 s on 4 vCPUs (AMD EPYC).", "Our DFT code, HSE06 single point with band energies (12 atoms, 64 k-points, bands at 1 k-point): 3.6 min on 16 vCPUs (Intel Xeon).", "Our DFT code, r²SCAN single point with band energies (12 atoms, 100 k-points, bands at 4 k-points): 12 s on 4 vCPUs (Intel Xeon).", "Our DFT code, r²SCAN DFPT Γ-point phonons, permittivity and Born charges with their ground state (12 atoms, 162 k-points, further k-points of its own for the field's response): 90 s on 16 vCPUs (Intel Xeon).", "pydefect, finite-size charge corrections, 29 runs: 2 to 4 s each on 4 vCPUs, summing to 80 s.", "Its runs, timed or not, include those on the perfect crystal, and any on an element, but not those behind its hull of competing phases."]}}